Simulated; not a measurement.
{"step": "SiF2I2* → SiFI2* + F*", "face": "NiSi₂(111)", "about": "Part of a network of reactions for the thermal atomic layer deposition of NiSi2 on itself. The slab was cut from the crystal at rev-vdW-DF2's lattice (a = 5.437 Å), and is 10.9 Å thick, with its lowest 50% of atoms held and Si outermost. In rev-vdW-DF2 it had the lowest surface energy of 18 endings of 9 low-index faces that aren't polar, each in its smallest cell, at chemical potentials midway between those of the film's equilibria with its two neighbouring solids. In rev-vdW-DF2's tests of this slab with Cl, CO and an adatom, a finer k-mesh than the energies' moved an energy of adsorption by up to 0.02 eV (2.5%), a wider cell (where the site was the same) by 0.009 eV (1.1%), and more held layers by 0.01 eV (1.2%), where the percentages are of those energies' mean size.", "method": "Plane-wave PAW DFT in our DFT code. rev-vdW-DF2 made the structures and vibrations, from starts that learned potentials proposed, and r²SCAN+rVV10, optB88-vdW and RPBE are single points on those structures. optB88-vdW is close kin to rev-vdW-DF2, so their agreement shows little, and RPBE has no dispersion, so it binds large fragments too weakly. A star marks what is adsorbed. Each fragment is alone in its cell on a clean face, where a film that grows is crowded and rough. Energies are electronic, with no zero-point energy unless they say so. The slab is Ni36Si72, with its lowest 54 atoms held, in a cell of 1.15 nm² by 30 Å, with a dipole correction. Its k-mesh is 2×2 shifted for structures and 3×3 shifted for energies, which are extrapolated from a Gaussian smearing of 0.2 eV. Each energy had a search for lower electronic states. rev-vdW-DF2's also tested for a magnet, and the other methods have spin only where it found one. Wavenumbers are with the slab held still, so by the reduced mass the stretch of a bond to one of its atoms is too low, by up to about half where that atom is much the lighter. Reactants and products are each at their lowest found, and apart, from runs that aren't among those timed here. For a metal complex that any cycle doses, a whole silane, H2, O2, O3 and N2O, that is only among the forms in which it lands from the gas. Free molecules and solids were relaxed in rev-vdW-DF2 too, in cells and meshes of their own, and each method has one cutoff for them and the slab. Atoms count as bonded within 1.22 times the sum of their covalent radii plus 0.1 Å, and hollows of different stacking aren't told apart.", "search": "The learned potential PET-MAD began 36 scans and 80 guesses with the bonds half made, and refined the lowest. Another learned potential climbed from 32 copies of the lowest tops. DFT tried 2 of the lowest paths, and a lower one may exist. Moves between sites and conformers are taken to be faster than the step. One calculator jumped between all these structures, which is the likely cause of any warning on its trajectory's energy.", "known_errors": ["Against 15 barriers of small molecules on Ru, Rh, Ir and NiAl, derived from measurements (three are those of functionals that match molecular beams, one of them RPBE), the mean absolute error was 0.41 eV (46% of the mean size) in rev-vdW-DF2, 0.50 (55%) in r²SCAN+rVV10, 0.35 (39%) in optB88-vdW and 0.16 (18%) in RPBE. On average rev-vdW-DF2 put the 7 from the gas 0.56 eV (77%) too low, the 5 splittings on the surface 0.29 eV (31%) too low and the 3 recombinations 0.28 eV (22%) too high. In rev-vdW-DF2, 29 differences between them of over 0.2 eV (0.87 on average) were 58% off, and 86% had the right sign. So rev-vdW-DF2 missed our pass mark (0.2 eV and 25%, with differences under 50% off and 85% right in sign). RPBE met it. Trends between faces are barely tested. No measured case had a halogen, a precursor or a large ligand, or was on Mo or a silicide.", "A random 162 steps were searched again on PET-MAD alone, about three times as hard and from another seed. In rev-vdW-DF2 its top was over 0.1 eV lower (about 14% of a typical barrier) in 24, and that much higher in 11. Only 10 of the lower ones were converged saddles that lead to the products, and those were at most 0.5 eV lower.", "As a test of the program alone, VASP made r²SCAN+rVV10 single points on the same structures for 1099 steps of smaller fragments without spin. Its barriers differed from our DFT code's by a mean 0.004 eV (0.6% of their mean size), and by at most 0.03."], "outcome": "On the lowest proposed path DFT couldn't converge this step's saddle, so the barrier is only an estimate, which may be too high or too low. The top is no stationary point: DFT relaxed it with its reacting coordinates held where PET-MAD's path was highest, and with springs on any other bond within the adsorbate that was about to part. Its distances from the slab were held too, as a first relaxation slid away from that point or was otherwise unsound. ", "reaction_energy_eV": {"rev-vdW-DF2": -0.88, "r²SCAN+rVV10": -0.97, "optB88-vdW": -0.88, "RPBE": -0.75, "range": "0.22 eV, 25% of their mean size (0.09 eV without RPBE)", "signs": "agree"}, "in_rev-vdW-DF2": {"apart": {"SiF2I2*": "no bond to the slab", "F*": "F to 1 Si", "SiFI2*": "Si to 1 Si"}, "at_the_top": {"bonds_to_the_slab_Å": {"Si2–Si(s)": [2.41], "I4–Si(s)": [3.02]}, "own_bonds_Å": {"F1–Si2": 1.62, "Si2–F3": 1.86, "Si2–I4": 2.78, "Si2–I5": 2.56}, "bader_charge_e": -0.56, "bader_charges_e": {"F1": -0.85, "Si2": 1.84, "F3": -0.84, "I4": -0.32, "I5": -0.39}, "work_function_eV": {"clean": 4.74, "with_it": 5.39}, "largest_move_of_a_slab_atom_Å": 0.09, "wavenumbers_cm-1": "57i 23i 21 29 54 67 95 108 158 193 235 268 330 357 819", "structure_Å": "F1 0.00 0.00 3.99; Si2 0.00 0.46 2.44; F3 1.28 -0.81 1.97; I4 -2.76 0.22 2.72; I5 0.78 2.84 2.92; Si(s) -0.19 0.75 0.06; Si(s) -3.97 0.75 0.01"}}, "notes": ["SiF2I2* is taken as it lands from the gas, with no full bond from its Si to the slab. A form with one may be much lower, and may be the one in which it lands on another face.", "In RPBE the reactant lies above the free molecule at this structure, so that method's rates here mean little."], "run_times": ["a search for a fragment's poses with the learned potential PET-MAD (113 atoms): 1,223 s on 16 vCPUs (Intel Xeon).", "a search for a step's saddles with the learned potential PET-MAD (113 atoms): 4,638 s on 16 vCPUs (Intel Xeon).", "rev-vdW-DF2 search for a saddle and its ends in our DFT code, with the learned potential PET-MAD choosing the steps, 2 runs (113 atoms): 1,891 to 6,048 s each on 16 vCPUs (AMD EPYC, Intel Xeon).", "rev-vdW-DF2 relaxation of a slab in our DFT code (108 atoms): 33 s on 16 vCPUs (AMD EPYC).", "rev-vdW-DF2 single point on a slab in our DFT code, with a search for lower electronic states, 3 runs (108 to 113 atoms): 26 to 417 s each on 16 vCPUs (AMD EPYC, Intel Xeon).", "r²SCAN+rVV10 single point on a slab in our DFT code, with a search for lower electronic states, 2 runs (108 to 113 atoms): 154 to 190 s each on 16 vCPUs (AMD EPYC).", "optB88-vdW single point on a slab in our DFT code, with a search for lower electronic states, 2 runs (108 to 113 atoms): 47 to 51 s each on 16 vCPUs (AMD EPYC).", "RPBE single point on a slab in our DFT code, with a search for lower electronic states, 2 runs (108 to 113 atoms): 34 to 46 s each on 16 vCPUs (AMD EPYC).", "searches for saddles and their ends with a learned potential, and not DFT (113 atoms): 23 s on one shared H100.", "rev-vdW-DF2 relaxation of a held top in our DFT code, with the learned potential PET-MAD choosing the steps (113 atoms): 221 s on 16 vCPUs (Intel Xeon).", "rev-vdW-DF2 force constants of an adsorbate by finite differences in our DFT code (113 atoms): 419 s on 16 vCPUs (AMD EPYC)."]}